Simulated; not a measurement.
{"formula": "LaNiO3", "space_group": "R-3c", "property": "core-level binding energy in X-ray photoemission", "of": {"line": "O 1s"}, "method": {"name": "r²SCAN+U (U = 2.4 eV on Ni) without the valence electrons' spin–orbit coupling, with a core electron lifted to the Fermi level on one atom in a supercell of 40 atoms, and the valence electrons relaxed (ΔSCF)", "program": "dft", "known_error": "We have set no line with a U against a measurement. Without one, r²SCAN's own energies in crystals with a gap were usually too high, by up to 1.3 eV for a 1s line and 3.8 for others."}, "notes": ["The spins were started in the crystal's ferromagnetic order.", "The energies are the calculation's own, with no measured line to set their scale. In the supercell, the DFT code's search for a lower state of the electrons was off. Satellites, vibrations and surfaces are left out.", "The remaining notes are on the crystal's structure and ground state.", "r²SCAN+U can choose the wrong magnetic order, or give one to a crystal that really has none."], "caution": "Some of these results are doubtful; see the notes after them.", "values": {"binding_energy_from_the_fermi_level_eV": 527.83, "counted_from": "the Fermi level"}, "structure": {"cell": {"a": 5.484, "c": 13.116}, "sites": [["La", "6a", 0, 0, 0.25], ["Ni", "6b", 0, 0, 0], ["O", "18e", 0.446, 0, 0.25]], "relaxed_in": "r²SCAN+U (U = 2.4 eV on Ni)", "starting_structure": "a measured one from the Crystallography Open Database"}, "ground_state": {"method": "r²SCAN+U", "program": "dft", "energy_above_hull_meV_per_atom": 0, "magnetic_order": "ferromagnetic"}, "notes_on_the_results": {"notes": ["A magnetic oxide or halide that has no gap here may be a false metal, whose orbitals can rearrange throughout the supercell once the hole lowers the symmetry, and so make the hole too cheap. A cell of 10 atoms gives the same cost within 0.1 eV, which shows no sign of such a rearrangement. It doesn't tell whether the real crystal has a gap.", "The remaining notes are on the crystal's structure and ground state.", "The Ni ions lie on a symmetry axis and, by a rough count from the net moment, may have their d level partly filled, and no run started from a Jahn–Teller distortion that alternates from ion to ion. So r²SCAN+U could have missed a gap that needs such a distortion, or an order of the orbitals or charges.", "The crystal comes out as a metal with its U, which suits insulators: a U favours moments, and an order of charges or orbitals that would open a gap can be missed."]}, "run_times": {"this_property": ["r²SCAN+U single point (10 atoms, 6×6×6 k-mesh, spin-polarised): 13 s on 4 vCPUs (AMD EPYC).", "r²SCAN+U ΔSCF core-level binding energy from a ground state and a core-hole run, 2 runs (spin-polarised): 49 s (10 atoms, 6×6×6 k-mesh) and 2.9 min (40 atoms, 54 k-points) on 16 vCPUs (AMD EPYC).", "r²SCAN single point (10 atoms, 6×6×6 k-mesh, spin-polarised): 20 s on 4 vCPUs (AMD EPYC).", "r²SCAN ΔSCF core-level binding energy from a ground state and a core-hole run (40 atoms, 54 k-points, spin-polarised): 3.5 min on 16 vCPUs (AMD EPYC).", "Together these used 2.0 vCPU-hours."]}}